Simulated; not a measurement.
{"formula": "CaCu4Ga6", "space_group": "P-6m2", "property": "relaxed structure and formation energy", "method": {"name": "r²SCAN", "program": "dft", "known_error": "On alloys and other crystals with few anions or none in our tests, it missed measured formation enthalpies by 0.05 eV per atom and volumes by 1.5% on average. Its competing phases and elements may have used any of our builds. Put on one zero, their energies agreed within 0.13 meV per atom in nine of ten, but about one magnetic run in fifty ended in another state."}, "notes": ["A learned potential took the relaxation's first steps, and DFT finished it. No distortion of lower symmetry was looked for, except any that an order of spins or orbitals brings, so the crystal may be unstable against one.", "The hull is built from a list of measured and predicted phases of these elements, in the same method. Most of those were relaxed by a learned potential and then loosely by DFT, which in a few left the potential's cell as it was.", "In our tests the cohesive energies of 22 transition metals missed by 0.4 eV per atom on average, and a compound carries its elements' errors in proportion.", "The states at the Fermi level are averaged over about 0.1 eV.", "A label such as Cu1 counts that element's sites, in the structure's order.", "The formation energy is relative to fcc Ca, fcc Cu and α-Ga.", "Our list of phases has no other structure of this formula, so none was compared."], "values": {"formation_energy_eV_per_atom": -0.215, "energy_above_hull_meV_per_atom": 48, "cohesive_energy_eV_per_atom": 3.37, "band_gap_eV": 0.0, "states_at_fermi_level_per_eV_per_atom": 0.3, "unenhanced_sommerfeld_coefficient_mJ_per_K2_per_mol_of_atoms": 0.7, "density_g_per_cm3": 6.83, "volume_Å3_per_atom": 15.74, "magnetic_order": "none", "dimensions_of_bonding": 3, "is_polar": false, "nearest_neighbours_Å": {"Cu–Ga": 2.47, "Ca–Ga": 3.15}, "neighbours": {"Ca": "12 Ga (6 at 3.15 and 6 at 3.56 Å) and 6 Cu at 3.26 Å", "Cu1": "9 Ga (3 at 2.47 and 6 at 2.59 Å) [tricapped trigonal prism]", "Cu2": "6 Ga (2 at 2.51 and 4 at 2.54 Å), 2 Cu at 2.61 Å and 2 Ca at 3.26 Å", "Ga1": "5 Cu (1 at 2.47 and 4 at 2.54 Å), 6 Ga (2 at 2.79 and 4 at 2.96 Å) and 2 Ca at 3.56 Å", "Ga2": "4 Cu (2 at 2.51 and 2 at 2.59 Å), 6 Ga (2 at 2.85 and 4 at 2.96 Å) and 2 Ca at 3.15 Å"}, "lowest_mixture_of_other_formulas": [{"formula": "Cu10Ga7", "space_group": "C2/m", "share_of_atoms": 0.539, "formation_energy_eV_per_atom": -0.121, "structure_is_by_analogy": true}, {"formula": "Ca2CuGa7", "space_group": "P4mm", "share_of_atoms": 0.444, "formation_energy_eV_per_atom": -0.433, "structure_is_by_analogy": true}, {"formula": "CaCuGa6", "space_group": "P4/mmm", "share_of_atoms": 0.017, "formation_energy_eV_per_atom": -0.308, "structure_is_from": "Alexandria"}], "energy_above_that_mixture_meV_per_atom": 48}, "structure": {"cell": {"a": 7.067, "c": 4.003}, "sites": [["Ca", "1a", 0, 0, 0], ["Cu", "1c", "1/3", "2/3", 0], ["Cu", "3k", 0.7896, 0.2104, 0.5], ["Ga", "3j", 0.5352, 0.4648, 0], ["Ga", "3k", 0.1989, 0.8011, 0.5]], "relaxed_in": "r²SCAN", "before_relaxation": {"source": "a calculated one from the Alexandria database", "space_group": "P-6m2", "cell": {"a": 7.23, "c": 3.996}, "sites": [["Ca", "1a", 0, 0, 0], ["Cu", "1c", "1/3", "2/3", 0], ["Cu", "3k", 0.7906, 0.2094, 0.5], ["Ga", "3j", 0.534, 0.466, 0], ["Ga", "3k", 0.1984, 0.8016, 0.5]]}}, "notes_on_the_results": {"notes": ["No lower state came from starting with parallel spins."]}, "run_times": {"relaxation_and_ground_state": ["The learned potential PET-MAD, first guess at the structure, which DFT may not use (11 atoms): 13 s on 4 vCPUs (AMD EPYC).", "r²SCAN single point, 5 runs (11 atoms): from 13 s (225 k-points, light settings) to 29 s (588 k-points) on 4 vCPUs (AMD EPYC), summing to 1.7 min.", "r²SCAN relaxation (11 atoms, 243 k-points, 5 steps): 29 s on 4 vCPUs (AMD EPYC).", "r²SCAN single point with band energies (11 atoms, 360 k-points, bands at 134 k-points): 12 s on 16 vCPUs (AMD EPYC).", "Together these used 13 vCPU-minutes."]}}